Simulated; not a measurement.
{"material": "amorphous Hf₂Si₂O₅N₂", "defect": "Ge in place of Si", "method": "These results are calculated by density functional theory, in the hybrid HSE06 unless a key names another functional. The film is modelled by 6 periodic cells, with no surface, which were chosen from 12 for a low energy, a wide gap and few dangling bonds. First the learned potential PET-MAD-S 1.6 quenched them from the melt at about 70 K/ps, with springs to keep hot anions from pairing. r²SCAN then aged each by keeping whichever of over 100 local disturbances lowered it, and r²SCAN+rVV10 relaxed it to zero stress. Plain r²SCAN then relaxed its atoms once more. Each site is a random Si atom of a cell. The film only relaxes about the defect, and isn't melted or annealed with it, so an impurity that was there during growth may be bonded otherwise. Our plane-wave PAW DFT code relaxed each charge at fixed volume and spin, first in r²SCAN (500 eV) from distorted starts and from the neighbouring charges' structures, and then in HSE06 (450 eV) from the best of those, at Γ. Spin–orbit coupling and zero-point motion are left out. Charged cells have Kumagai and Oba's correction, and vertical levels that of Gake et al., both in our own code, with the film's dielectric constants from perturbation theory in r²SCAN, at Γ in one to three of its cells.", "known_error": "In our tests, mostly on vacancies, H and main-group guests in oxides and nitrides, a site's thermodynamic level in HSE06 moved by 0.05 eV in VASP at the same structures (root mean square), by 0.2 in a cell four times as large, and by 0.2 with 60% more starts, which moved a mean of six sites by 0.1. Most hardly moved, and a few by 1 eV or more. Those starts moved HSE06's vertical levels by 0.4 eV, and formation energies in both HSE06 and r²SCAN by 0.2, apart from two sites in Si₃N₄. Where we compared them, HSE06's gaps of such cells lay from about 1.5 eV under measured ones (SiO₂ and AlN) to about 1 over (Nb₂O₅), so whether a level near an edge is in a real film's gap isn't settled.", "check_against_measurements": "We found no measured level of an identified defect in an amorphous nitride. In HSE06, eleven vertical levels in amorphous oxides were 0.9 eV from measured absorption, photoemission and detrapping energies (root mean square), which misses our bar of 0.6, though an absorption also has the attraction that these leave out. The error in a change was 1.2 eV, against 2.1 for predicting none. HSE06's thermodynamic levels in two silicate glasses failed against redox potentials in melts: under 80% of pairs were in order, and changes were worse than predicting none. A melt compensates each charge and these cells don't, and the errors follow the defect's charge, by about 1 eV for each unit.", "definitions": "A level is the Fermi level at which two relaxed charges are equal in energy, whatever barrier lies between them. A vertical level keeps the atoms of its first charge, and has no attraction between electron and hole. Each method's edges are its own highest filled and lowest empty levels of the same cell with nothing added. They can be tail states, and they and the film's own traps can lie on the miscoordinated atoms that a fast quench leaves. U is the level at which a charge gains an electron less that at which it loses one. It is given only at sites where every carrier is on or beside the defect, and the spin on the Ge changes in both steps with no bond between anions made or broken, so its mean needn't be the difference of the mean levels. A carrier counts as spread if under about half of it lies in a sphere of 15 atoms' volume. So small a cell can't hold a shallow, hydrogen-like state. A state with no unpaired electron is spin-restricted. Each method has its own state of each charge, which is the lowest that it found, except that one with a spread carrier has to be 0.7 eV lower to count, and one with a carrier trapped elsewhere 0.5 eV. Charges that weren't tried can be lower, as the film itself can trap further carriers. A bond is any contact within 0.45 Å of the covalent radii's sum that no third atom bridges at over 80°. Formation energies have the Fermi level at the method's own valence edge, and exchange atoms with Ge and Si. They leave out what the glass itself gained, where undoing the defect shows a gain. If the Ge held all the change, its formal valence would be the charge plus 4. An atom's spin or share is that in its Voronoi cell.", "charges_tried": ["+1", "0", "−1", "−2"], "site": "1 of 6", "place_angstrom": [1.84, 3.57, 6.14], "bonds_of_the_Si_that_was_there_in_r2scan": "O at 1.66, O at 1.69, N at 1.70, N at 1.71 Å", "the_host_cells_atoms_by_number_of_bonds_in_r2scan": {"Hf": {"5": 2, "6": 12, "7": 4, "8": 2}, "N": {"3": 13, "4": 7}, "O": {"2": 14, "3": 32, "4": 4}, "Si": {"4": 19, "5": 1}}, "structure_before_relaxing_made_from_the_r2scan_host": {"lattice_angstrom": [[10.863, -0.011, -0.057], [-0.015, 11.334, -0.1], [-0.055, -0.101, 10.907]], "positions_angstrom": {"Hf1": [5.56, 5.99, 1.09], "Hf2": [10.49, 3.2, 0.88], "Hf3": [9.52, 10.22, 4.13], "Hf4": [1.74, 9.05, 3.22], "Hf5": [0.62, 1.36, 3.34], "Hf6": [0.44, 8.53, 8.6], "Hf7": [5.23, 2.88, 7.37], "Hf8": [8.93, 10.75, 7.78], "Hf9": [5.59, 2.89, 0.11], "Hf10": [8.07, 7.49, 9.51], "Hf11": [2.62, 6.98, -0.05], "Hf12": [9.38, 11.02, 0.49], "Hf13": [0.85, 6.94, 5.87], "Hf14": [4.26, 0.03, 8.98], "Hf15": [10.67, 5.39, 9.51], "Hf16": [6.47, 11.1, 5.69], "Hf17": [3.27, 2.99, 2.27], "Hf18": [4.59, 8.29, 8.82], "Hf19": [2.56, 3.46, 9.36], "Hf20": [7.2, 9.18, 2.26], "N21": [7.0, 2.75, 9.11], "N22": [5.1, 4.14, 2.03], "N23": [2.23, 5.58, 9.17], "N24": [4.67, 9.85, 10.13], "N25": [9.68, 6.85, 2.06], "N26": [2.04, 5.26, 6.29], "N27": [10.22, 7.36, 10.27], "N28": [6.91, 11.38, 7.78], "N29": [9.02, 3.53, 5.25], "N30": [5.99, 0.71, 10.44], "N31": [1.25, 2.93, 7.61], "N32": [9.37, 4.76, 0.18], "N33": [6.93, 4.03, 6.92], "N34": [4.03, 9.88, 7.51], "N35": [10.29, 5.86, 4.64], "N36": [5.71, 10.43, 1.79], "N37": [9.92, 0.91, 4.51], "N38": [3.99, 7.01, 7.16], "N39": [10.77, 8.49, 4.27], "N40": [1.44, 8.73, 6.78], "O41": [5.97, 8.06, 5.44], "O42": [4.52, 6.98, 10.51], "O43": [7.49, 5.12, 2.25], "O44": [2.63, 1.54, 3.88], "O45": [8.59, 0.45, 9.8], "O46": [7.48, 9.78, 0.13], "O47": [3.98, 4.35, 7.9], "O48": [4.36, 6.35, 4.48], "O49": [6.58, 3.48, 4.19], "O50": [6.21, 7.43, 2.85], "O51": [7.31, 10.29, 3.91], "O52": [8.21, 5.63, 8.79], "O53": [10.8, 1.52, 9.41], "O54": [7.52, 6.92, 0.5], "O55": [7.28, 5.79, 4.95], "O56": [7.12, 2.6, 1.53], "O57": [4.32, 2.18, 9.01], "O58": [5.87, 4.69, 10.51], "O59": [2.36, 0.46, 9.53], "O60": [0.76, 3.68, 10.27], "O61": [2.21, 8.35, 9.6], "O62": [2.5, 11.21, 5.72], "O63": [3.27, 2.7, 5.91], "O64": [0.99, 5.91, 0.66], "O65": [4.84, 1.06, 6.47], "O66": [6.5, 8.06, 8.6], "O67": [8.31, 7.91, 4.08], "O68": [3.19, 10.23, 2.58], "O69": [10.83, 6.69, 7.71], "O70": [9.93, 1.3, 1.49], "O71": [3.46, 3.32, 0.24], "O72": [1.38, 2.49, 1.76], "O73": [0.21, 10.65, 8.16], "O74": [9.12, 9.87, 2.11], "O75": [4.37, 1.33, 1.89], "O76": [9.16, 8.94, 8.51], "O77": [7.44, 1.4, 5.53], "O78": [3.6, 6.52, 1.88], "O79": [3.47, 8.83, 5.09], "O80": [0.75, 3.29, 4.92], "O81": [4.76, 11.59, 4.2], "O82": [8.56, 10.22, 5.97], "O83": [10.22, 3.71, 2.81], "O84": [2.68, 4.52, 3.42], "O85": [9.56, 3.7, 8.35], "O86": [0.22, 10.55, 10.66], "O87": [1.2, 8.28, 1.44], "O88": [1.98, 7.05, 3.89], "O89": [0.59, 10.74, 3.11], "O90": [9.6, 1.49, 7.09], "Si91": [9.81, 7.2, 3.74], "Si92": [3.15, 6.04, 3.4], "Si93": [4.4, 7.53, 5.61], "Si94": [0.8, 0.15, 9.53], "Si95": [2.78, 9.71, 6.39], "Si96": [9.0, 1.84, 5.51], "Si97": [4.45, 11.24, 2.57], "Si98": [10.89, 7.21, 0.93], "Si99": [6.84, 7.2, 4.36], "Si100": [6.62, 3.7, 2.58], "Si101": [10.59, 2.44, 8.05], "Si102": [8.58, 5.79, 1.21], "Si103": [3.05, 5.69, 7.61], "Si104": [5.96, 10.59, 0.13], "Si105": [7.14, 1.05, 9.25], "Si106": [7.87, 4.06, 8.36], "Si107": [10.3, 4.21, 4.35], "Si108": [3.53, 1.07, 5.26], "Si109": [7.45, 4.24, 5.35], "Ge110": [1.84, 3.57, 6.14]}}, "gap_in_hse06_ev": 4.63, "gap_in_r2scan_ev": 3.72, "levels": [{"charges": "+1/0", "above_valence_edge_in_hse06_ev": 0.74, "below_conduction_edge_in_hse06_ev": 3.89, "above_valence_edge_in_r2scan_ev": 0.19, "notes_on_hse06": ["Here a carrier lies mainly on the film's atoms beyond the defect's first neighbours at charge +1, in a trap that the film has anyway or that the defect made."]}, {"charges": "0/−1", "above_valence_edge_in_hse06_ev": 3.88, "below_conduction_edge_in_hse06_ev": 0.76, "above_valence_edge_in_r2scan_ev": 3.17}, {"charges": "−1/−2", "above_valence_edge_in_hse06_ev": 2.97, "below_conduction_edge_in_hse06_ev": 1.67, "above_valence_edge_in_r2scan_ev": 2.37}, {"charges": "0/−2", "above_valence_edge_in_hse06_ev": 3.42, "below_conduction_edge_in_hse06_ev": 1.21, "above_valence_edge_in_r2scan_ev": 2.77}], "vertical_levels": [{"from_charge": "−1", "to_charge": "0", "above_valence_edge_in_hse06_ev": 1.63, "below_conduction_edge_in_hse06_ev": 3.0}, {"from_charge": "−1", "to_charge": "−2", "above_valence_edge_in_hse06_ev": 4.35, "below_conduction_edge_in_hse06_ev": 0.28}, {"from_charge": "−2", "to_charge": "−1", "above_valence_edge_in_hse06_ev": 1.58, "below_conduction_edge_in_hse06_ev": 3.05}], "u_by_charge_in_hse06_ev": {"−1": -0.91}, "states_in_hse06": [{"charge": "+1", "unpaired_electrons": 1, "carriers": "some trapped elsewhere in the film", "lowest_of_the_charges_tried_at_fermi_levels": "below 0.74 eV", "formation_energy_in_r2scan_ev": 2.66, "correction_included_in_hse06_ev": 0.24, "bonds_of_the_added_Ge": "N at 1.78, O at 1.80, N at 1.81, O at 1.81 Å", "atoms_with_most_spin": [{"atom": "N40", "spin": 0.82, "from_the_added_atom_angstrom": 5.3, "bonds": "Si at 1.75, Hf at 2.23, Hf at 2.27 Å"}], "other_minima": [{"uncorrected_energy_over_this_in_hse06_ev": 0.72, "unpaired_electrons": 1, "carriers": "on or beside the defect"}], "unpaired_electrons_tried_in_either_method": [1], "starts": {"HSE06": 3, "r²SCAN": 11}, "largest_force_ev_per_angstrom": 0.03, "relaxed_positions_of_atoms_that_moved_over_0.15_angstrom": {"Hf1": [5.63, 6.13, 1.09], "Hf2": [10.6, 2.9, 0.53], "Hf6": [0.35, 8.58, 8.79], "Hf10": [8.03, 7.46, 9.72], "Hf12": [9.42, 10.88, 0.43], "Hf14": [4.42, 0.06, 8.84], "Hf18": [4.74, 8.28, 8.78], "N24": [4.78, 9.88, 10.01], "N25": [9.77, 6.68, 2.16], "N32": [9.51, 4.57, 0.25], "N34": [4.3, 9.87, 7.34], "N38": [3.83, 7.13, 7.14], "N40": [1.57, 8.83, 6.88], "O46": [7.5, 10.0, 0.14], "O52": [8.34, 5.6, 8.93], "O54": [7.2, 7.46, 0.6], "O58": [6.0, 4.8, 10.56], "O59": [2.42, 0.37, 9.32], "O60": [0.84, 3.65, 10.13], "O63": [3.45, 2.72, 5.8], "O66": [6.59, 7.93, 8.5], "O70": [10.03, 1.15, 1.48], "O72": [1.27, 2.61, 1.82], "O76": [9.1, 9.06, 8.8], "O80": [0.66, 3.27, 4.7], "O83": [9.91, 4.01, 2.75], "O86": [0.28, 10.47, 10.49], "Si94": [0.87, 0.09, 9.39], "Si95": [2.95, 9.77, 6.36], "Si102": [9.11, 5.11, 1.77]}}, {"charge": "0", "unpaired_electrons": 0, "lowest_of_the_charges_tried_at_fermi_levels": "above 0.74 eV and below 3.42 eV", "formation_energy_in_r2scan_ev": 2.85, "bonds_of_the_added_Ge": "N at 1.79, O at 1.81, N at 1.82, O at 1.82 Å", "unpaired_electrons_tried_in_either_method": [0], "starts": {"HSE06": 1, "r²SCAN": 11}, "largest_force_ev_per_angstrom": 0.041, "relaxed_positions_of_atoms_that_moved_over_0.15_angstrom": {"Hf1": [5.63, 6.12, 1.07], "Hf2": [10.62, 2.93, 0.54], "Hf10": [8.04, 7.47, 9.69], "Hf20": [7.18, 9.09, 2.12], "N25": [9.75, 6.69, 2.13], "N32": [9.49, 4.57, 0.23], "O46": [7.51, 9.99, 0.14], "O54": [7.21, 7.45, 0.58], "O58": [6.0, 4.78, 10.54], "O60": [0.86, 3.68, 10.14], "O63": [3.44, 2.68, 5.82], "O72": [1.29, 2.61, 1.83], "O76": [9.14, 9.02, 8.72], "O80": [0.66, 3.29, 4.71], "O83": [9.93, 4.01, 2.73], "Si102": [9.11, 5.12, 1.75]}}, {"charge": "−1", "unpaired_electrons": 1, "carriers": "on or beside the defect", "formation_energy_in_r2scan_ev": 6.01, "correction_included_in_hse06_ev": 0.02, "bonds_of_the_added_Ge": "N at 1.84, O at 1.90, N at 1.90 Å", "atoms_with_most_spin": [{"atom": "Ge110", "spin": 0.45}, {"atom": "O63", "spin": 0.14, "from_the_added_atom_angstrom": 2.4, "bonds": "Si at 1.69, Hf at 2.03 Å"}, {"atom": "N31", "spin": 0.1, "from_the_added_atom_angstrom": 1.9, "bonds": "Si at 1.66, Ge at 1.90, Hf at 2.22 Å"}], "unpaired_electrons_tried_in_either_method": [1], "starts": {"HSE06": 1, "r²SCAN": 20}, "largest_force_ev_per_angstrom": 0.033, "relaxed_positions_of_atoms_that_moved_over_0.15_angstrom": {"Hf2": [10.62, 2.94, 0.55], "Hf7": [5.26, 2.79, 7.15], "Hf10": [8.05, 7.47, 9.67], "Hf14": [4.37, 0.03, 8.82], "Hf18": [4.74, 8.25, 8.79], "Hf19": [2.66, 3.42, 9.22], "Hf20": [7.2, 9.07, 2.11], "N21": [7.15, 2.78, 9.24], "N24": [4.8, 9.86, 10.02], "N25": [9.73, 6.7, 2.09], "N26": [1.96, 5.41, 6.26], "N32": [9.5, 4.59, 0.2], "O46": [7.54, 9.99, 0.14], "O47": [3.9, 4.26, 7.67], "O54": [7.21, 7.45, 0.56], "O57": [4.39, 2.19, 8.85], "O60": [0.88, 3.68, 10.17], "O63": [4.05, 2.59, 5.54], "O65": [4.84, 0.73, 6.63], "O66": [6.63, 8.02, 8.48], "O72": [1.29, 2.59, 1.84], "O76": [9.16, 9.03, 8.72], "O80": [0.54, 3.27, 4.62], "O83": [9.84, 4.02, 2.69], "Si102": [9.07, 5.14, 1.7], "Si107": [10.14, 4.25, 4.31], "Si108": [3.65, 0.98, 5.24], "Ge110": [1.9, 3.61, 5.91]}}, {"charge": "−2", "unpaired_electrons": 0, "carriers": "on or beside the defect", "lowest_of_the_charges_tried_at_fermi_levels": "above 3.42 eV", "formation_energy_in_r2scan_ev": 8.39, "correction_included_in_hse06_ev": 0.3, "bonds_of_the_added_Ge": "N at 1.94, N at 1.97, O at 2.02 Å", "unpaired_electrons_tried_in_either_method": [0, 2], "starts": {"HSE06": 1, "r²SCAN": 31}, "largest_force_ev_per_angstrom": 0.024, "relaxed_positions_of_atoms_that_moved_over_0.15_angstrom": {"Hf2": [10.62, 2.96, 0.6], "Hf7": [5.21, 2.82, 7.04], "Hf14": [4.34, 0.04, 8.81], "Hf18": [4.73, 8.27, 8.76], "Hf19": [2.66, 3.41, 9.24], "Hf20": [7.21, 9.06, 2.1], "N21": [7.14, 2.77, 9.26], "N24": [4.78, 9.86, 10.0], "N26": [1.92, 5.37, 6.26], "N32": [9.52, 4.62, 0.19], "O46": [7.53, 9.98, 0.13], "O47": [3.88, 4.26, 7.63], "O49": [6.7, 3.56, 4.15], "O54": [7.21, 7.44, 0.55], "O57": [4.36, 2.19, 8.79], "O60": [0.92, 3.7, 10.27], "O63": [4.5, 2.52, 5.21], "O65": [4.77, 0.74, 6.65], "O66": [6.62, 8.05, 8.47], "O71": [3.52, 3.17, 0.19], "O76": [9.16, 9.01, 8.68], "O80": [0.56, 3.24, 4.58], "O81": [4.82, 11.36, 4.21], "O83": [9.83, 4.04, 2.68], "Si102": [9.09, 5.18, 1.69], "Si108": [3.71, 1.01, 5.19], "Ge110": [2.0, 3.46, 5.97]}}]}